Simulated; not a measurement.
{"material": "amorphous Hf₇₉Y₂₁ oxynitride with 44% N", "family": "amorphous high-κ oxides", "design": {"base": "Hf", "second": "Y", "second_percent": 21, "third": null, "third_percent": 0, "fourth": null, "fourth_percent": 0, "nitrogen": 44}, "nominal_atomic_percent": {"Hf": 30.94, "N": 26.77, "O": 34.07, "Y": 8.22}, "method": "One cell of this glass, which learned potentials quenched from the melt and DFT then relaxed. One cell's values scatter about the glass's. Springs kept the hot anions from pairing. So fast a quench leaves more disorder than a real glass has, and the composition may really crystallise or unmix. VASP then calculated the cells in r²SCAN+rVV10 at one k-point, without spin. A cell counts as relaxed if no force is over 0.15 eV/Å. A learned potential proposes how the ions follow a strain or a field, and directions in which it slides are pinned. That can leave one cell's modulus a fifth too high. The moduli are Voigt's averages, an upper bound. Neighbours are counted within 1.32 times the cation's usual distance to its three nearest anions, and their means are over the cations. The mean bond length averages each kind of bond's median. The formation energy is from the elements' crystals and molecules, whose runs had their own cutoff and k-meshes, with no correction. The electrons' responses are plain r²SCAN's. The spectrum is of independent electrons on a finer mesh, with the empty bands raised by HSE06's shift. Tauc's line is fitted where α is 30,000 to 200,000 per cm, and no gap is given where it ends well below the cells' lowest transitions. The index is at 633 nm, from ε∞ in a finite field, with that spectrum's dispersion.", "check_against_measurements": {"summary": "Against measurements on dense films and bulk glasses of oxides and oxynitrides, this method's mean error, and its root-mean-square error in a change, were: density 1% low and 5% (45 cases); Young's modulus 18% low and 21% (29 cases); index 1% high and 3% (34 cases); dielectric constant κ 3% low and 37% (76 cases); Tauc gap 13% low and 23% (31 cases, and 1 with no value). Over amorphous materials of all sorts, they were 1% high and 2% for 50 bond lengths, and 1% high and 13% for 53 coordination numbers. No formation energy or thermal conductivity was compared.", "properties": {"density": {"bar": "met", "least_change_taken_as_resolved": "12%"}, "Young's modulus": {"bar": "missed, with an error in a change of 21% (23% among films), against a bar of 11% and 64% for predicting no change", "least_change_taken_as_resolved": "26%"}, "refractive index": {"bar": "missed, with an error in a change of 4.1% among films, against a bar of 3.5% and 19% for predicting no change", "least_change_taken_as_resolved": "7%"}, "dielectric constant κ": {"bar": "missed, with an error in a change of 37% (45% among films), against a bar of 15% and 90% for predicting no change", "least_change_taken_as_resolved": "57%"}, "Tauc gap": {"bar": "missed, with an error in a change of 23%, against a bar of 9% and 39% for predicting no change", "least_change_taken_as_resolved": "26%"}, "mean bond length": {"bar": "missed, with an error in a change of 2.7% among films, against a bar of 2% and 22% for predicting no change", "least_change_taken_as_resolved": "4%"}, "mean coordination number": {"bar": "missed, with an error in a change of 13% (15% among films), against a bar of 10% and 69% for predicting no change", "least_change_taken_as_resolved": "17%"}}}, "atoms_in_the_cell": {"Hf": 30, "N": 26, "O": 33, "Y": 8}, "density_g_per_cm3": 8.648, "mean_coordination": 5.579, "mean_bond_length_angstrom": 2.155, "formation_energy_ev_per_atom": -2.821, "static_dielectric_constant": 20.703, "refractive_index": 2.347, "tauc_gap_ev": 3.541, "electronic_dielectric_constant": 5.199, "hse06_gap_between_levels_at_gamma_ev": 3.455, "failures": ["It gave no elastic constants. They came out unstable, which this method's noise can cause."], "structure_from_the_learned_potential": {"cubic_cell_side_angstrom": 10.988, "positions_angstrom": {"Hf": [[8.197, 4.218, 1.388], [5.026, 2.512, 2.723], [0.364, 8.042, 2.784], [7.438, 6.904, 9.089], [6.653, 8.63, 6.405], [10.096, 8.585, 8.319], [5.919, 5.392, 4.124], [10.75, 5.049, 3.797], [10.7, 2.53, 6.944], [2.409, 5.078, 9.202], [1.761, 7.304, 6.12], [8.432, 7.187, 3.555], [6.569, 2.919, 7.202], [8.543, 9.128, 0.266], [9.081, 3.597, 9.425], [4.526, 5.626, 6.806], [1.413, 10.612, 7.519], [5.637, 4.123, 10.19], [4.867, 10.468, 8.306], [2.09, 2.773, 4.696], [10.169, 0.759, 10.718], [3.352, 2.25, 7.425], [9.905, 5.534, 6.837], [7.01, 1.512, 10.912], [6.34, 6.874, 1.087], [8.144, 2.673, 4.58], [10.584, 6.582, 0.284], [5.305, 0.375, 5.027], [5.629, 8.509, 3.535], [8.626, 0.348, 7.875]], "N": [[6.263, 3.077, 0.958], [6.623, 1.563, 3.759], [5.228, 1.411, 6.908], [6.809, 9.907, 4.809], [2.866, 6.276, 7.634], [7.193, 5.613, 2.55], [7.29, 8.447, 2.235], [9.243, 3.606, 3.056], [9.954, 6.35, 2.316], [8.95, 2.302, 0.297], [9.315, 7.485, 9.911], [4.64, 7.406, 2.033], [8.535, 2.168, 6.658], [7.134, 2.714, 9.212], [3.027, 0.413, 8.438], [1.483, 1.552, 6.476], [10.243, 10.464, 7.046], [9.046, 10.349, 9.68], [6.655, 7.206, 4.829], [10.886, 3.984, 5.606], [0.063, 7.143, 7.171], [6.743, 8.228, 10.535], [6.606, 4.058, 5.455], [3.759, 1.647, 4.208], [7.012, 5.439, 10.589], [1.176, 6.683, 4.234]], "O": [[3.848, 1.655, 1.412], [3.911, 5.183, 10.472], [9.26, 5.997, 5.002], [8.331, 7.965, 7.425], [1.166, 6.329, 10.028], [0.897, 9.416, 9.119], [10.073, 1.771, 8.865], [1.797, 9.316, 6.117], [4.457, 4.379, 3.043], [8.365, 5.135, 8.139], [10.468, 8.564, 0.925], [1.347, 9.613, 3.397], [2.59, 3.042, 9.147], [9.409, 1.029, 4.129], [0.919, 1.39, 0.534], [1.418, 3.987, 3.132], [9.684, 8.879, 3.846], [5.875, 6.914, 7.635], [1.614, 7.158, 1.401], [6.924, 10.269, 7.803], [4.76, 9.568, 6.45], [9.677, 10.945, 1.517], [4.658, 10.234, 3.157], [5.285, 0.549, 10.111], [7.1, 10.763, 0.966], [4.212, 9.012, 9.542], [3.176, 3.816, 6.104], [9.691, 4.759, 10.986], [1.065, 1.25, 3.731], [4.986, 4.048, 8.116], [10.79, 4.126, 8.254], [2.906, 10.156, 0.639], [4.071, 6.303, 4.938]], "Y": [[10.922, 10.536, 4.789], [2.712, 0.125, 2.682], [2.933, 5.995, 2.833], [10.573, 1.963, 2.372], [5.165, 9.74, 0.514], [2.869, 1.226, 10.556], [7.976, 10.684, 3.067], [2.321, 8.402, 10.478]]}}, "structure_relaxed_by_dft": {"cubic_cell_side_angstrom": 11.014, "positions_angstrom": {"Hf": [[8.236, 4.253, 1.398], [5.052, 2.513, 2.739], [0.346, 8.076, 2.768], [7.459, 6.906, 9.111], [6.689, 8.624, 6.431], [10.141, 8.6, 8.323], [5.913, 5.375, 4.132], [10.745, 5.06, 3.83], [10.715, 2.573, 6.976], [2.416, 5.104, 9.215], [1.787, 7.327, 6.095], [8.431, 7.207, 3.554], [6.601, 2.937, 7.213], [8.562, 9.14, 0.227], [9.096, 3.625, 9.471], [4.525, 5.688, 6.827], [1.426, 10.656, 7.534], [5.644, 4.137, 10.204], [4.908, 10.524, 8.303], [2.112, 2.78, 4.718], [10.229, 0.764, 10.728], [3.379, 2.273, 7.452], [9.904, 5.582, 6.863], [7.041, 1.525, 10.961], [6.309, 6.883, 1.094], [8.151, 2.637, 4.572], [10.621, 6.602, 0.282], [5.315, 0.33, 5.04], [5.586, 8.496, 3.577], [8.659, 0.356, 7.894]], "N": [[6.288, 3.112, 0.958], [6.636, 1.508, 3.721], [5.245, 1.424, 6.934], [6.843, 9.895, 4.806], [2.881, 6.344, 7.68], [7.176, 5.62, 2.559], [7.233, 8.453, 2.256], [9.256, 3.6, 3.071], [9.932, 6.363, 2.318], [8.988, 2.328, 0.295], [9.338, 7.512, 9.921], [4.616, 7.423, 2.048], [8.567, 2.156, 6.651], [7.158, 2.706, 9.232], [3.049, 0.428, 8.441], [1.484, 1.6, 6.516], [10.273, 10.476, 7.063], [9.067, 10.391, 9.706], [6.611, 7.191, 4.852], [10.895, 4.049, 5.652], [0.093, 7.169, 7.171], [6.749, 8.234, 10.552], [6.656, 4.006, 5.399], [3.779, 1.691, 4.224], [7.046, 5.43, 10.612], [1.148, 6.718, 4.217]], "O": [[3.988, 1.509, 1.422], [3.939, 5.263, 10.469], [9.266, 6.059, 5.022], [8.384, 7.957, 7.432], [1.173, 6.345, 10.039], [0.909, 9.464, 9.143], [10.076, 1.796, 8.889], [1.811, 9.343, 6.133], [4.44, 4.393, 3.04], [8.352, 5.122, 8.142], [10.472, 8.576, 0.921], [1.321, 9.636, 3.404], [2.726, 3.062, 9.22], [9.431, 1.009, 4.115], [0.964, 1.373, 0.543], [1.393, 4.0, 3.168], [9.684, 8.901, 3.824], [5.892, 6.966, 7.658], [1.579, 7.154, 1.387], [6.974, 10.284, 7.799], [4.814, 9.6, 6.468], [9.706, 10.988, 1.49], [4.494, 10.175, 3.452], [5.334, 0.552, 10.103], [7.115, 10.773, 0.954], [4.232, 9.063, 9.542], [3.181, 3.859, 6.148], [9.728, 4.791, 0.006], [1.071, 1.258, 3.766], [5.07, 4.111, 8.1], [10.795, 4.166, 8.295], [2.935, 10.133, 0.656], [4.014, 6.357, 4.959]], "Y": [[10.924, 10.54, 4.802], [2.702, 0.123, 2.706], [2.907, 6.004, 2.84], [10.61, 1.962, 2.378], [5.189, 9.76, 0.458], [2.924, 1.192, 10.593], [7.995, 10.667, 3.057], [2.346, 8.407, 10.478]]}}, "run_times": ["melt and quench on the learned potential PET-MAD-S 1.6 (with VASP's single points, to correct its pressure), 6 runs (97 atoms): 5,313 to 9,872 s each on 4 vCPUs (AMD EPYC).", "r²SCAN+rVV10 relaxation in VASP, 6 runs (97 atoms): 397 to 1,224 s each on 16 vCPUs (AMD EPYC).", "r²SCAN response to a field in VASP, 4 runs (97 atoms): 1,871 to 2,499 s each on 16 vCPUs (AMD EPYC).", "r²SCAN+rVV10 force constants in VASP, 4 runs (97 atoms): 658 to 1,042 s each on 16 vCPUs (AMD EPYC).", "r²SCAN+rVV10 elastic constants in VASP, 5 runs (97 atoms): 1,061 to 3,365 s each on 16 vCPUs (AMD EPYC).", "HSE06 levels in VASP, 4 runs (97 atoms): 184 to 623 s each on 16 vCPUs (AMD EPYC, Intel Xeon).", "r²SCAN optical spectrum in VASP, 4 runs (97 atoms): 558 to 817 s each on 16 vCPUs (AMD EPYC, Intel Xeon).", "r²SCAN+rVV10 elastic constants in VASP, with no result: 1,203 s on 16 vCPUs (AMD EPYC)."]}